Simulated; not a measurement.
{"film": "amorphous In–Ga–Zn oxide (In:Ga:Zn = 1:4:1)", "defect": "two H in an oxygen vacancy", "series": "Pairs of H in oxygen vacancies in amorphous In–Ga–Zn oxide (In:Ga:Zn = 1:4:1), from site to site", "method": "Plane-wave PAW DFT in our DFT code, at the one k-point (¼, ¼, ¼) and at the film's own fixed lattice. r²SCAN found the structures, with the middle of a smooth cutoff at 330 eV in the searches and then at 540 eV. HSE06, DD-PBE0 and HISS are single points at those structures, at 510 eV. DD-PBE0 has 1/ε∞ = 0.294 of exact exchange, by the film's calculated ε∞, and HISS is a double range-separated hybrid. An even number of electrons was relaxed without spin, and then tested for a lower magnetic state in r²SCAN, but in the hybrids only at saddles with a narrow gap. \"HSE06, relaxed\" is no single point, but has each structure converged again in HSE06. At each charge DFT relaxed starting structures about the site, and for a full shell that stayed there a learned potential proposed more. The lowest form at the site was taken, which needn't be the lowest in the cell. Where hops were searched, it then settled, step by step, into any lower minimum that it reaches with its electrons kept, either over less than 0.2 eV or, if that minimum is no hop away, by a way no higher than its lowest hop. Values are for the settled form unless they say otherwise. At charge 0 only forms with both H on metals were searched, and others may lie lower. At +2, which was searched less widely, the pair is H₂, or one H on metal with a hydroxyl near it. A formation energy has the Fermi level at the conduction edge, counts O from ½O₂ and H from ½H₂ at rest, and has Kumagai and Oba's correction for a charge's images. A level (q/q′) is the Fermi level at which those charges tie. Levels are counted from the same method's conduction edge in the perfect cell, with its atoms at rest, so a negative one is in the gap and a positive one in the band. That edge is at Γ, from a 2×2×2 mesh. Electrons that spread over more than a quarter of the atoms are the band's, and give no value. Atoms' shares and charges, lengths and harmonic wavenumbers are r²SCAN's. A free energy adds the ideal gas and three modes for each atom that comes or goes, and no other change in the film's vibrations or edges. To see whether the glass itself had relaxed, each full shell's form was undone, with any missing O put back in the best of up to 25 holes. A form one hop away wasn't, and may include such a gain. It's the end of one of the lowest few hops, and others may end lower. In, Ga and Zn count as bonded to O within 2.65, 2.35 and 2.5 Å, and to H within 2.45, 2.2 and 2.25. A bond to O is broken or made if it passes that by 0.15 Å on both sides. Coordinates are in Å from the O, the vacant site, the H or the middle of two H.", "film's_making": "The film is modelled by 8 cubic, periodic and stoichiometric cells of 174 atoms, with no surface and no hydrogen of their own. A learned potential cooled each from a melt, at 10 K/ps from 1,900 to 700 K, at no pressure. r²SCAN relaxed the cells to zero pressure, though a cube keeps a shear stress of about 1 GPa, and aged them: it put a vacancy (neutral, and +2) or a proton at each O, or a hydride beside each metal atom, relaxed, undid that and relaxed again, and kept any form that was over 0.04 eV lower with no O–O or metal–metal bond. A wider search can still find lower ones. A sputtered or ALD film isn't made so, and its structure may differ.", "known_errors": "At 34 sites r²SCAN's search was repeated with twice the effort and another seed. Of their 60 forms, 49 kept their energy within 0.05 eV. Seven came out lower, by up to 0.4 eV (about 30% of r²SCAN's gap), and four higher, by up to 0.75. Forms in five compositions were relaxed again in cells eight times as large, in r²SCAN at the lower cutoff and with no new search. Some bare vacancies then gave their electrons to the band, and fell by 0.4 to 1.5 eV (30% of r²SCAN's gap or more), so the small cell can hold forms that a film wouldn't. They were all three neutral ones whose filled level lay within 0.3 eV of the conduction edge, three of 13 from there to 0.7, and seven of nine at +1 within 0.6, but none of 13 deeper forms. With electrons kept at the defect, 39 levels moved by 0.05 eV (root mean square; 4% of that gap), and 81 formation energies by 0.06, but 20 others, in which more than five atoms move over 0.5 Å, by 0.18 (15%). At the same structures, 16 r²SCAN levels differed in VASP by 0.04 eV, and 40 formation energies by 0.07 (root mean squares; 3 and 5% of the gap). From each method's conduction edge, 29 levels lay on average 0.57 eV higher in r²SCAN than in the RPA with G₀W₀'s edge, and 0.40 higher in HSE06 (19 and 14% of G₀W₀'s gap). DD-PBE0's and HISS's differed from the RPA's by 2 and 5% of it (root mean squares), though their gaps are 17% wider.", "lab_check": "We found no measured thermodynamic level or formation energy of this defect in an amorphous film, so those and their trends with composition are unchecked. HSE06's gap of amorphous InGaZnO₄ is 21% under measured ones, and DD-PBE0's and HISS's are 8 to 9% over.", "cell": {"atoms": "In12 Ga48 Zn12 O102", "side_Å": 12.87, "film's_density_g/cm³": 5.53}, "site": "cell 4, site 108 (Ga2Zn), an O that was chosen at random, apart from its cell's others, but its defect then led to a lower form of the cell, in which it needn't be a typical one", "that_O_in_the_perfect_film": {"its_metals_(and_how_many_O_each_has)": "Ga at 1.84 Å (5 O), Ga at 1.88 Å (5 O), Zn at 2.03 Å (4 O)", "Bader_charge_e": -1.31, "electron's_potential_energy_over_the_mean_at_O_eV": 0.26, "atoms_within_3.5_Å_xyz": "O 0.00 0.00 0.00; Ga -0.97 -1.50 -0.43; Ga 0.27 0.76 1.70; Zn -0.39 0.97 -1.74; O -1.76 -0.41 -1.91; O 2.04 0.09 1.67; O -1.35 1.76 1.67; O 0.21 -2.50 1.26; Ga 1.84 -1.75 1.56; O -0.03 -2.67 -1.55; O 1.33 1.08 -2.75; O -1.28 2.71 -1.52; O -2.59 -2.17 0.14; O 0.00 0.03 3.46"}, "cell's_gap_eV": {"r²SCAN": 1.68, "HSE06": 2.79, "DD-PBE0": 3.92, "HISS": 3.7, "HSE06, relaxed": 2.85}, "calculated_static_permittivity_in_the_correction": 11.9, "charges": [{"charge": "+2", "starting_structures": "32", "hydrogen_is": "one H on metal and a hydroxyl", "hydrogen": [{"nearest_O_Å": 2.507, "its_metals": "Ga at 1.61 Å (3 O), Ga at 2.05 Å (4 O)", "other_H_Å": 3.181, "Bader_charge_e": -0.46}, {"nearest_O_Å": 0.973, "next_O_Å": 1.93, "between_those_O_Å": 2.86, "nearest_O's_metals": "Ga at 1.92 Å (5 O), Ga at 1.92 Å (5 O)", "other_H_Å": 3.181, "Bader_charge_e": 0.59}], "from_the_chosen_site_Å": 1.61, "film's_change": {"furthest_move": "O by 1.05 Å", "move_over_0.5_Å": "4 O, 2 Ga and 2 Zn", "bonds_broken": "2 Ga–O and 1 Zn–O", "bonds_made": "5 Ga–O and 3 Zn–O"}, "H's_wavenumbers_cm⁻¹": [3548, 1721, 1120, 820, 738, 606], "formation_energy_eV": {"r²SCAN": 3.45, "HSE06": 3.9, "DD-PBE0": 4.92, "HISS": 5.1, "HSE06, relaxed": 3.94}, "of_which_the_images'_correction_in_r²SCAN_eV": 0.48, "to_add_for_a_free_energy_eV": {"note": "Those two gases can't be in equilibrium together. In H₂, water sets a far lower potential for O, which wasn't calculated."}}, {"charge": "+1", "starting_structures": "2, of which 1 trapped their charge elsewhere in the film and 1 gave electrons to the conduction band", "no_form": "r²SCAN found none here, and the hybrids weren't tried."}, {"charge": "0", "starting_structures": "39", "hydrogen_is": "two H on metals", "hydrogen": [{"nearest_O_Å": 2.546, "its_metals": "Ga at 1.55 Å (3 O)", "other_H_Å": 2.684, "Bader_charge_e": -0.41}, {"nearest_O_Å": 2.368, "its_metals": "Ga at 1.56 Å (3 O)", "other_H_Å": 2.684, "Bader_charge_e": -0.43}], "from_the_chosen_site_Å": 1.32, "film's_change": {"furthest_move": "Ga by 1.06 Å", "move_over_0.5_Å": "2 Ga, 2 O and 1 Zn", "bonds_broken": "4 Ga–O and 1 Zn–O", "bonds_made": "4 Ga–O and 1 Zn–O"}, "atoms_within_3.5_Å_xyz": "H -0.56 0.21 1.20; H 0.56 -0.21 -1.20; Ga -1.45 -0.85 0.52; Zn -0.91 1.71 -1.13; O -0.53 -2.18 -0.45; O -2.16 0.28 -0.88; Ga 2.05 0.11 -1.48; Ga 1.28 -2.48 -0.21; O 0.92 2.22 -1.55; O 2.23 -1.82 1.28; O 1.34 0.60 2.86; O 2.95 1.26 -0.35; O -0.34 -1.96 2.60; Ga 1.29 -1.26 2.74; O 2.73 -1.74 -1.18", "H's_wavenumbers_cm⁻¹": [1940, 1932, 877, 767, 607, 477], "formation_energy_eV": {"r²SCAN": 3.83, "HSE06": 3.71, "DD-PBE0": 3.68, "HISS": 3.77, "HSE06, relaxed": 3.71}, "to_add_for_a_free_energy_eV": {"for its H, against 0.05 bar of H₂": {"100 °C": 0.64}, "note": "Those two gases can't be in equilibrium together. In H₂, water sets a far lower potential for O, which wasn't calculated."}}], "level_(+2/0)_from_the_conduction_edge_eV": {"r²SCAN": 0.19, "HSE06": -0.09, "DD-PBE0": -0.62, "HISS": -0.67, "HSE06, relaxed": -0.12}, "stable_charge_at_the_conduction_edge,_before_any_hop": {"r²SCAN": "+2", "HSE06": "0", "DD-PBE0": "0", "HISS": "0", "HSE06, relaxed": "0"}, "those_methods_agree_on_it": false, "notes": ["Adding this defect and undoing it lowered the cell by 0.51 eV in r²SCAN, so the search began again from the lower cell, in which the chosen O may have moved, and all values are counted from that.", "At charge 0, the film doesn't go back once the defect is undone, but in r²SCAN stays 0.25 eV over where it began."], "note_on_the_runs": "A run of rough relaxations has up to four, with the time of all and the steps of the longest.", "run_times": ["rough r²SCAN relaxations of a search, in our DFT code, 103 runs (174 to 175 atoms): 88 to 3,371 s each on 4 vCPUs (AMD EPYC, Intel Xeon).", "relaxations with a learned potential, and not DFT, 6 runs (175 atoms): 5 to 8 s each on one shared H100.", "r²SCAN relaxation and single point, in our DFT code, 6 runs (174 to 175 atoms): 156 to 263 s each on 8 vCPUs (AMD EPYC, Intel Xeon).", "single points in HSE06, DD-PBE0, HISS, with the search for lower states, in our DFT code, 3 runs (174 to 175 atoms): 39 to 40 s each on one H100.", "HSE06 relaxation and single point, in our DFT code, 3 runs (174 to 175 atoms): 22 to 30 s each on one H100.", "r²SCAN force constants by finite differences, in our DFT code, 3 runs (174 to 175 atoms): 352 to 577 s each on 8 vCPUs (AMD EPYC, Intel Xeon).", "the molecule O₂ in each method, in our DFT code (2 atoms): 68 s on one H200.", "the molecule H₂ in each method, in our DFT code (2 atoms): 68 s on one H200.", "rough r²SCAN relaxations of a search, in our DFT code (174 atoms): 8 s on one H200.", "single points in r²SCAN, HSE06, DD-PBE0, HISS, with the search for lower states, in our DFT code (174 atoms): 131 s on one H100.", "single points in HSE06, with the search for lower states, in our DFT code (174 atoms): 39 s on one H100.", "r²SCAN relaxation and single point, in our DFT code (174 atoms): 13 s on one H200."]}